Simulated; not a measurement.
{"formula": "(NH4)(N3O4)", "space_group": "P2_1/c", "property": "orbital make-up of the electronic states", "method": {"name": "r²SCAN+rVV10, with Löwdin's projections of the states", "program": "our DFT code", "known_error": "In our tests on 61 crystals, our DFT code and VASP agreed within 0.05 eV on a centre and 1 point on a share nine times in ten, but another choice of orbitals often changes a share by 10 to 60% of itself, and typically moves a centre by 0.1 eV, or by 0.3 for an early metal's d and 0.7 for a metal's p."}, "notes": ["Our DFT code projects the states on free atoms' orbitals, made orthogonal by Löwdin's method, and our own script averages over energy, so counts and shares are approximate.", "A shell's centre is the mean energy of the middle 80% of its filled states, over all its element's atoms, and its marks are the means around their 10% and 90% points. Its count includes its share of the bonds, so a formally empty shell has one too.", "What a shell has below the lowest energy that is counted, as in the 2s bands of N, O and F, is left out, so its count can be short.", "Energies are from the valence-band top, and states are counted down to −12 eV. A shell may have gaps between its marks, so its centre is a mean and needn't be a level. Weight in a distant band can pull a mark far out, and the centre too.", "The shares of the highest filled and the lowest empty state are means over any states that are degenerate with them. Those within 0.3 eV can differ, since a flatter band nearby can outweigh that state.", "The rest of the states lies in shells that aren't named, such as most elements' outer s, or in no orbital, as between the atoms.", "The remaining notes are on the crystal's structure and ground state.", "In a crystal of molecules, the gap in r²SCAN+rVV10 was typically 35 to 45% narrower than by G₀W₀ in our tests."], "values": {"filled_shells": {"N 2p": {"electrons_per_atom": 2.7, "centre_eV": -5.94, "lower_mark_eV": -8.1, "upper_mark_eV": -0.9}, "H 1s": {"electrons_per_atom": 0.5, "centre_eV": -6.97, "lower_mark_eV": -8.3, "upper_mark_eV": -6.2}, "O 2p": {"electrons_per_atom": 4.4, "centre_eV": -2.89, "lower_mark_eV": -8.0, "upper_mark_eV": -0.4}}, "shares_within_0.3_eV_of_the_valence_band_top_percent": {"O 2p": 71, "N 2p": 28, "the rest": 1}, "shares_within_0.3_eV_of_the_conduction_band_bottom_percent": {"O 2p": 56, "N 2p": 40, "H 1s": 1, "the rest": 4}, "shares_of_the_highest_filled_state_percent": {"O 2p": 66, "N 2p": 33, "the rest": 1}, "shares_of_the_lowest_empty_state_percent": {"O 2p": 55, "N 2p": 39, "H 1s": 2, "the rest": 4}}, "structure": {"cell": {"a": 6.939, "b": 11.337, "c": 5.503, "beta": 100.45}, "sites": [["N", "4e", 0.099, 0.1238, 0.1009], ["N", "4e", 0.2693, 0.6205, 0.9652], ["N", "4e", 0.2961, 0.1052, 0.1407], ["N", "4e", 0.3816, 0.1295, 0.9436], ["H", "4e", 0.1715, 0.6884, 0.9633], ["H", "4e", 0.191, 0.5437, 0.9246], ["H", "4e", 0.3543, 0.6164, 0.1383], ["H", "4e", 0.3528, 0.6343, 0.8319], ["O", "4e", 0.0151, 0.1948, 0.9489], ["O", "4e", 0.0145, 0.0691, 0.2459], ["O", "4e", 0.2974, 0.1301, 0.7283], ["O", "4e", 0.436, 0.6418, 0.4974]], "relaxed_in": "r²SCAN+rVV10", "starting_structure": "a measured one from the Crystallography Open Database"}, "ground_state": {"method": "r²SCAN+rVV10", "program": "our DFT code", "energy_above_hull_meV_per_atom": 327, "magnetic_order": "none"}, "notes_on_the_results": {"notes": ["The remaining notes are on the crystal's structure and ground state.", "Its volume ends 5% smaller than in the measured structure from which it began. The calculation leaves out thermal and zero-point expansion."]}, "run_times": {"this_property": ["Our DFT code, r²SCAN+rVV10 single point with density of states (48 atoms, 60 k-points, 400-point k-mesh for the density of states): 1.9 min on 16 vCPUs (Intel Xeon)."]}}